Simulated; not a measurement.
{"formula": "GaCrF6", "space_group": "R-3", "property": "orbital make-up of the electronic states", "method": {"name": "r²SCAN+U (U = 1 eV on Cr), with Löwdin's projections of the states", "program": "our DFT code", "known_error": "In our tests on eleven compounds of Cr to Ni, VASP's U, which acts on other orbitals than our DFT code's, gave the d states 1 to 9 points more of the valence edge, in one made the lowest empty state another band's, and moved the d states' centre up by up to 0.4 eV and the anion's p down by up to 0.6 in the five where those were compared, while another choice of orbitals often changes a share by 10 to 60% of itself."}, "notes": ["Our DFT code projects the states on free atoms' orbitals, made orthogonal by Löwdin's method, and our own script averages over energy, so counts and shares are approximate.", "A shell's centre is the mean energy of the middle 80% of its filled states, over all its element's atoms, and its marks are the means around their 10% and 90% points. Its count includes its share of the bonds, so a formally empty shell has one too.", "What a shell has below the lowest energy that is counted, as in the 2s bands of N, O and F, is left out, so its count can be short.", "Energies are from the valence-band top, and states are counted down to −12 eV, or −17 for Ga 4s. A shell may have gaps between its marks, so its centre is a mean and needn't be a level. Weight in a distant band can pull a mark far out, and the centre too.", "The U lowers the filled states of the shell that it acts on and raises the empty ones, so these figures depend on its size.", "The shares of the highest filled and the lowest empty state are means over any states that are degenerate with them. Those within 0.3 eV can differ, since a flatter band nearby can outweigh that state.", "The rest of the states lies in shells that aren't named, such as most elements' outer s, or in no orbital, as between the atoms. Most metals' empty p shells aren't projected on, so their neighbours' counts and shares take in part of that weight.", "The remaining notes are on the crystal's structure and ground state.", "In our tests on five chlorides and bromides, the gap in r²SCAN with a U was up to 1.5 eV too narrow. We have tested no fluoride, whose gap may be several eV too narrow.", "r²SCAN+U can choose the wrong magnetic order, or give one to a crystal that really has none."], "values": {"filled_shells": {"Ga 4s": {"electrons_per_atom": 0.4, "centre_eV": -7.29, "lower_mark_eV": -7.4, "upper_mark_eV": -6.0}, "Ga 4p": {"electrons_per_atom": 0.5, "centre_eV": -5.18, "lower_mark_eV": -5.9, "upper_mark_eV": -2.8}, "Cr 3d": {"electrons_per_atom": 3.8, "centre_eV": -1.99, "lower_mark_eV": -5.2, "upper_mark_eV": -0.1}, "F 2p": {"electrons_per_atom": 5.6, "centre_eV": -3.58, "lower_mark_eV": -5.8, "upper_mark_eV": -2.4}}, "shares_within_0.3_eV_of_the_valence_band_top_percent": {"Cr 3d": 68, "F 2p": 29, "Ga 4p": 1, "the rest": 3}, "shares_within_0.3_eV_of_the_conduction_band_bottom_percent": {"Cr 3d": 72, "F 2p": 14, "Ga 4s": 4, "the rest": 10}, "shares_of_the_highest_filled_state_percent": {"Cr 3d": 63, "F 2p": 35, "the rest": 2}, "shares_of_the_lowest_empty_state_percent": {"Cr 3d": 71, "F 2p": 12, "Ga 4s": 5, "the rest": 11}, "other_spins_edge_below_the_valence_band_top_eV": 2.14, "other_spins_edge_above_the_conduction_band_bottom_eV": 0.94, "top_and_bottom_have_opposite_spins": false}, "structure": {"cell": {"a": 4.938, "c": 13.195}, "sites": [["Ga", "3a", 0, 0, 0], ["Cr", "3b", 0, 0, 0.5], ["F", "18f", 0.0023, 0.3776, 0.7494]], "relaxed_in": "r²SCAN+U (U = 1 eV on Cr)", "starting_structure": "a calculated one, made by putting other elements into a structure from the Materials Project or the Crystallography Open Database and relaxing it with the learned potential PET-OMat"}, "ground_state": {"method": "r²SCAN+U", "program": "our DFT code", "energy_above_hull_meV_per_atom": 1, "magnetic_order": "ferromagnetic"}, "run_times": {"this_property": ["Our DFT code, r²SCAN+U single point with density of states (8 atoms, 6×6×6 k-mesh, 14×14×14 k-mesh for the density of states, spin-polarised): 20 s on 16 vCPUs (AMD EPYC)."]}}